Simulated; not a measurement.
{"film": "amorphous In–Ti oxide (In:Ti = 5:1)", "defect": "one H in an oxygen vacancy", "series": "Single H atoms in oxygen vacancies in amorphous In–Ti oxide (In:Ti = 5:1), from site to site", "method": "Plane-wave PAW DFT in our DFT code, at the one k-point (¼, ¼, ¼) and at the film's own fixed lattice. r²SCAN found the structures, with the middle of a smooth cutoff at 330 eV in the searches and then at 540 eV. HSE06, DD-PBE0 and HISS are single points at those structures, at 510 eV. DD-PBE0 has 1/ε∞ = 0.24 of exact exchange, by the film's calculated ε∞, and HISS is a double range-separated hybrid. An even number of electrons was relaxed without spin, and then tested for a lower magnetic state in r²SCAN, but in the hybrids' single points only at saddles with a narrow gap, and where Ti has about a fifth or more of r²SCAN's highest filled level. \"HSE06, relaxed\" is no single point, but has each structure converged again in HSE06. At each charge DFT relaxed starting structures about the site, and for a full shell that stayed there a learned potential proposed more. The lowest form at the site was taken, which needn't be the lowest in the cell. Where hops were searched, it then settled, step by step, into any lower minimum that it reaches with its electrons kept, either over less than 0.2 eV or, if that minimum is no hop away, by a way no higher than its lowest hop. Values are for the settled form unless they say otherwise. No search was made for single electrons on one or two Ti ions, which r²SCAN may not hold. Only forms with the H on metal were searched, and a hydroxyl beside trapped electrons may lie lower, as one did by 1.1 eV in r²SCAN in a cell of amorphous SnO₂. Further electrons count as the defect's if a metal within 4.2 Å of the H has a good share of them, so their trap may be a new bond beside it. Some starts at −1 moved metals, an O or the H by 1 to 3 Å to make room for one, and how fast such a form arises is unknown. The learned potential followed up only the first round of those starts, and only where that gave a new or lower form. A formation energy has the Fermi level at the conduction edge, counts O from ½O₂ and H from ½H₂ at rest, and has Kumagai and Oba's correction for a charge's images. A level (q/q′) is the Fermi level at which those charges tie. Levels are counted from the same method's conduction edge in the perfect cell, with its atoms at rest, so a negative one is in the gap and a positive one in the band. That edge is at Γ, from a 2×2×2 mesh. Electrons that spread over more than a quarter of the atoms are the band's, and give no value. Atoms' shares and charges, lengths and harmonic wavenumbers are r²SCAN's. A free energy adds the ideal gas and three modes for each atom that comes or goes, and no other change in the film's vibrations or edges. To see whether the glass itself had relaxed, each full shell's form was undone, with any missing O put back in the best of up to 25 holes. A form one hop away wasn't, and may include such a gain. It's the end of one of the lowest few hops, and others may end lower. A metal counts as bonded to O and to H within 2.65 and 2.45 Å for In and 2.55 and 2.3 Å for Ti. A bond to O is broken or made if it passes that by 0.15 Å on both sides. Coordinates are in Å from the O, the vacant site, the H or the middle of two H.", "film's_making": "The film is modelled by 6 cubic and periodic cells of 155 atoms, with no surface and no hydrogen of their own. They're fully oxidised (In at +3, Ti at +4), so no cation dopes them, and they have no carriers. A learned potential cooled each from a melt, at 30 K/ps from 1,900 to 700 K, at no pressure. Its cations began mixed at random, and cells so small can't show whether they would separate. 1 more of this film's cells was dropped for beginning to crystallise. r²SCAN relaxed the cells to zero pressure, though a cube keeps a shear stress, mostly of 1 to 2 GPa, and aged them: it put a vacancy (neutral, and +2) or a proton at each O, or a hydride beside each metal atom, relaxed, undid that and relaxed again, and kept forms that were over 0.04 eV lower with no O–O or metal–metal bond. A wider search can still find lower ones. A sputtered or ALD film isn't made so, and its structure may differ.", "known_errors": "A random sample of defects was repeated, across some tens of amorphous oxides of In or Sn with various other cations. At the same structures, 34 r²SCAN levels differed in VASP by 0.03 eV, and 70 formation energies by 0.05 (root mean squares; 2 and 4% of the gap). From each method's conduction edge, 136 levels lay on average 0.53 eV higher in r²SCAN than in the RPA with G₀W₀'s edge, and 0.38 higher in HSE06 (20 and 14% of G₀W₀'s gap). DD-PBE0's and HISS's differed from the RPA's by 2 and 4% of it (root mean squares), though their gaps are 19 and 23% wider. None of those was a one-electron level, or that of a hydroxyl's own search. The following tests are of the same methods in amorphous In–Ga–Zn oxides, and not in this film. At 34 sites r²SCAN's search was repeated with twice the effort and another seed. Of their 60 forms, 49 kept their energy within 0.05 eV. Seven came out lower, by up to 0.4 eV (about 30% of r²SCAN's gap), and four higher, by up to 0.75. Forms in five compositions were relaxed again in cells eight times as large, in r²SCAN at the lower cutoff and with no new search. Some bare vacancies then gave their electrons to the band, and fell by 0.4 to 1.5 eV (30% of r²SCAN's gap or more), so the small cell can hold forms that a film wouldn't. They were all three neutral ones whose filled level lay within 0.3 eV of the conduction edge, three of 13 from there to 0.7, and seven of nine at +1 within 0.6, but none of 13 deeper forms. With electrons kept at the defect, 39 levels moved by 0.05 eV (root mean square; 4% of that gap), and 81 formation energies by 0.06, but 20 others, in which more than five atoms move over 0.5 Å, by 0.18 (15%). Those tests were made before starts that rearrange the film were added at −1. With about twice the starts, that form's energy then stayed within 0.05 eV at 11 of 16 sites, fell at two, by up to 0.7 eV (about half of r²SCAN's gap), and rose at three, by up to 0.5. In cells eight times as large, 20 forms with two electrons trapped beside one H were relaxed again too. Five of the nine whose filled level lay over r²SCAN's conduction edge or within 0.3 eV of it gave them to the band, but none of 11 deeper ones. With their electrons kept, their levels moved by 0.05 eV (root mean square; 3% of r²SCAN's gap).", "lab_check": "Nothing that this method gives for defects in this film has been checked against measurements. Against six measured amorphous oxides with Sn or Mg, HSE06's gaps were on average 31% too narrow, and HISS's and DD-PBE0's 12 and 15% off (root mean squares). What follows is of the same method in oxides of In, Ga and Zn alone. We found no measured thermodynamic level or formation energy of this defect in an amorphous film, so those and their trends with composition are unchecked. In crystalline ZnO, r²SCAN makes H on an O site a shallow donor, as is observed. Five of hydrogen's harmonic wavenumbers in crystalline ZnO and In₂O₃ were 5.3% from measured ones in r²SCAN (root mean square, with the stretches' anharmonicity taken out), which just misses our bar of 5%. This defect's two were 8% low and 5% high. HSE06's gap of amorphous InGaZnO₄ is 21% under measured ones, and DD-PBE0's and HISS's are 8 to 9% over.", "cell": {"atoms": "In50 Ti10 O95", "side_Å": 12.61, "film's_density_g/cm³": 6.37}, "site": "cell 5, site 77 (In2Ti2), an O that was chosen at random, apart from its cell's others", "that_O_in_the_perfect_film": {"its_metals_(and_how_many_O_each_has)": "Ti at 1.94 Å (5 O), In at 2.15 Å (5 O), In at 2.20 Å (6 O), Ti at 2.42 Å (5 O)", "Bader_charge_e": -1.29, "electron's_potential_energy_over_the_mean_at_O_eV": -0.07, "atoms_within_3.5_Å_xyz": "O 0.00 0.00 0.00; Ti 1.88 -0.13 -0.47; In -0.49 2.02 0.52; In -1.25 -1.74 0.53; Ti -0.80 -0.09 -2.28; O -1.38 1.59 -1.51; O 0.98 0.11 -2.44; O -1.21 -1.80 -1.62; O 2.42 -0.24 1.28; O 0.49 -2.99 0.28; O -0.02 1.62 2.62; O -1.48 -1.03 2.52; O 1.51 2.75 0.62; O 2.56 -1.75 -1.00; O 2.99 1.22 -1.08; O -3.30 -0.80 0.36"}, "cell's_gap_eV": {"r²SCAN": 1.74, "HSE06": 2.69, "DD-PBE0": 3.3, "HISS": 3.6, "HSE06, relaxed": 2.76}, "calculated_static_permittivity_in_the_correction": 18.1, "charges": [{"charge": "+1", "starting_structures": "28", "hydrogen_is": "H on metal", "hydrogen": [{"nearest_O_Å": 2.504, "its_metals": "In at 1.77 Å (4 O), In at 1.98 Å (5 O)", "Bader_charge_e": -0.41}], "has_settled_at_another_O_site": {"its_metals_(and_how_many_O_each_has)": "Ti at 1.84 Å (5 O), In at 2.15 Å (6 O), In at 2.24 Å (6 O)", "Bader_charge_e": -1.23, "electron's_potential_energy_over_the_mean_at_O_eV": 0.05}, "from_the_chosen_site_Å": 2.84, "film's_change": {"furthest_move": "O by 2.26 Å", "move_over_0.5_Å": "8 O and 2 Ti", "bonds_broken": "8 In–O", "bonds_made": "3 In–O and 3 Ti–O"}, "atoms_within_3.5_Å_xyz": "H 0.00 0.00 0.00; In 0.13 -0.32 1.74; In -0.89 0.30 -1.74; O -1.43 -1.65 -1.22; O -0.93 2.33 -1.24; O -1.37 1.11 2.20; O 1.11 0.40 -2.63; O 1.98 0.65 2.08; O 0.82 -2.41 1.49; O 1.33 -2.32 -1.41; O 1.87 2.49 -0.57; Ti 2.13 -2.55 0.21; O 3.25 -1.13 0.18", "H's_wavenumbers_cm⁻¹": [1752, 615, 569], "formation_energy_eV": {"r²SCAN": 3.1, "HSE06": 3.04, "DD-PBE0": 3.33, "HISS": 3.62, "HSE06, relaxed": 3.06}, "of_which_the_images'_correction_in_r²SCAN_eV": 0.02, "a_lower_form_one_hop_away": {"hop": "from H on metal to a hydroxyl", "barrier_in_r²SCAN_eV": 0.53, "formation_energy_eV": {"r²SCAN": 2.92, "HSE06": 3.13, "DD-PBE0": 3.39, "HISS": 4.06, "HSE06, relaxed": 3.17}}, "formation_energy_at_the_chosen_site,_before_it_settles_eV": {"r²SCAN": 3.33, "HSE06": 3.35, "DD-PBE0": 3.63, "HISS": 4.02}, "to_add_for_a_free_energy_eV": {"note": "Those two gases can't be in equilibrium together. In H₂, water sets a far lower potential for O, which wasn't calculated."}}, {"charge": "0", "starting_structures": "3, of which 3 gave electrons to the conduction band", "no_form": "r²SCAN found none here, and the hybrids weren't tried."}, {"charge": "−1", "starting_structures": "68, of which 47 gave electrons to the conduction band, 3 went to another place or bonding and 2 trapped their charge elsewhere in the film", "hydrogen_is": "H on metal", "hydrogen": [{"nearest_O_Å": 2.502, "its_metals": "In at 1.95 Å (5 O), Ti at 1.97 Å (4 O)", "Bader_charge_e": -0.52}], "trapped_electrons": {"of_the_highest_filled_level": "In with 3 O has 31% (and gains 0.95 e), In with 5 O has 10% (and gains 0.21 e)", "closest_of_those_metals": "In–In at 3.14 Å, against 3.75 in the perfect film"}, "from_the_chosen_site_Å": 0.19, "film's_change": {"furthest_move": "O by 1.49 Å", "move_over_0.5_Å": "6 O and 1 Ti", "bonds_broken": "4 In–O", "bonds_made": "2 In–O and 3 Ti–O"}, "atoms_within_3.5_Å_xyz": "H 0.00 0.00 0.00; In -1.08 -1.59 0.30; Ti 1.83 -0.01 -0.74; In -0.47 2.44 0.23; O 2.26 -0.14 1.07; O 0.84 0.31 -2.42; O -0.61 -1.91 -1.77; O -0.03 1.72 2.32; O -1.46 -1.01 2.31; O 0.68 -2.93 0.20; O 2.55 -1.60 -1.28; Ti -0.85 -0.34 -3.15; O -1.90 0.91 -2.53; O -3.27 -0.77 0.12; O 2.92 1.41 -1.15", "H's_wavenumbers_cm⁻¹": [1180, 876, 770], "trapped_electrons'_Kohn–Sham_level_eV": {"r²SCAN": -0.33, "HSE06": -0.82, "DD-PBE0": -1.43, "HISS": -1.3}, "formation_energy_eV": {"r²SCAN": 4.69, "HSE06": 4.51, "DD-PBE0": 4.21, "HISS": 4.65}, "of_which_the_images'_correction_in_r²SCAN_eV": 0.1, "to_add_for_a_free_energy_eV": {"note": "Those two gases can't be in equilibrium together. In H₂, water sets a far lower potential for O, which wasn't calculated."}}], "level_(+1/−1)_from_the_conduction_edge_eV": {"r²SCAN": 0.79, "HSE06": 0.73, "DD-PBE0": 0.44, "HISS": 0.52}, "that_level_with_the_lower_forms_one_hop_away_eV": {"r²SCAN": 0.88, "HSE06": 0.69, "DD-PBE0": 0.41, "HISS": 0.3}, "stable_charge_at_the_conduction_edge,_before_any_hop": {"r²SCAN": "+1", "HSE06": "+1", "DD-PBE0": "+1", "HISS": "+1"}, "those_methods_agree_on_it": true, "formation_energy_of_this_site's_vacancy_with_no_H,_before_any_settling_elsewhere,_by_charge_eV": {"+2": {"r²SCAN": 4.74, "HSE06": 4.88, "DD-PBE0": 5.45, "HISS": 5.96, "HSE06, relaxed": 4.93}, "0": {"r²SCAN": 4.14, "HSE06": 3.88, "DD-PBE0": 3.88, "HISS": 4.25, "HSE06, relaxed": 3.85}}, "energy_of_filling_it_from_H₂,_for_each_H,_with_electrons_at_the_conduction_edge_eV": {"from charge 0 to +1": {"r²SCAN": -0.81, "HSE06": -0.53, "DD-PBE0": -0.26, "HISS": -0.23}, "from charge +2 to +1": {"r²SCAN": -1.42, "HSE06": -1.53, "DD-PBE0": -1.83, "HISS": -1.94}}, "notes": ["At charge +1, it settled outside the places or the bonding that were searched, and the values are for where it went.", "At charge +1, the film doesn't go back once the defect is undone, but in r²SCAN stays 0.36 eV over where it began.", "At charge −1, relaxing in HSE06 led to another structure, with a move of 0.8 Å, so that has no value.", "At charge −1, the film doesn't go back once the defect is undone, but in r²SCAN stays 0.36 eV over where it began."], "note_on_the_runs": "A run of rough relaxations has up to four, with the time of all and the steps of the longest.", "run_times": ["rough r²SCAN relaxations of a search, in our DFT code, 52 runs (155 atoms): 64 to 3,241 s each on 4 vCPUs (AMD EPYC, Intel Xeon).", "relaxations with a learned potential, and not DFT, 2 runs (155 atoms): 7 to 8 s each on one shared H100.", "r²SCAN relaxation and single point, in our DFT code, 6 runs (155 atoms): 196 to 462 s each on 8 vCPUs (AMD EPYC, Intel Xeon).", "single points in HSE06, DD-PBE0, HISS, with the search for lower states, in our DFT code, 3 runs (155 atoms): 50 to 60 s each on one H100.", "HSE06 relaxation and single point, in our DFT code, 3 runs (155 atoms): 25 to 33 s each on one H100.", "r²SCAN force constants by finite differences, in our DFT code, 3 runs (155 atoms): 203 to 529 s each on 8 vCPUs (AMD EPYC, Intel Xeon).", "the molecule O₂ in each method, in our DFT code (2 atoms): 331 s on 8 vCPUs (AMD EPYC 9755).", "the molecule H₂ in each method, in our DFT code (2 atoms): 312 s on 8 vCPUs (Intel Xeon).", "single points in HSE06, DD-PBE0, HISS, with the search for lower states, in our DFT code (155 atoms): 1,399 s on 16 vCPUs (Intel Xeon).", "HSE06 relaxation and single point, in our DFT code (155 atoms): 822 s on 16 vCPUs (Intel Xeon).", "single points in r²SCAN, HSE06, DD-PBE0, HISS, with the search for lower states, in our DFT code (155 atoms): 158 s on one H100.", "single points in HSE06, with the search for lower states, in our DFT code (155 atoms): 47 s on one H100."]}